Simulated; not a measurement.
{"formula": "Hf3O3N2", "space_group": "Cm", "property": "point defect", "of": {"defect": "N vacancy", "site": ["N", "2a", 0.8168, 0, 0.0552]}, "method": {"name": "DD-RSH-CAM supercell at one k-point, with the atoms held where r²SCAN left them after a search in PBEsol, and corrected for its size", "program": "VASP 6.6.1, with our DFT code for the band gap and the permittivities, and pydefect 0.10.1 for the correction", "known_error": "Seven anion vacancies' levels were 0.2 eV from measured ones on average."}, "notes": ["The remaining notes are on the crystal's structure and ground state.", "The gap in r²SCAN is typically 20 to 30% too narrow, by our tests."], "caution": "The crystal's structure or ground state is in some doubt; see the notes after the results.", "values": {"host_band_gap_eV": 5.36, "stable_charges": [3, 2, 1, 0, -1], "further_charges_may_be_stable": true, "transition_levels": [{"charges": "+3/+2", "above_valence_band_eV": 2.28, "below_conduction_band_eV": 3.08}, {"charges": "+2/+1", "above_valence_band_eV": 2.97, "below_conduction_band_eV": 2.4}, {"charges": "+1/0", "above_valence_band_eV": 4.51, "below_conduction_band_eV": 0.85}, {"charges": "0/-1", "above_valence_band_eV": 4.76, "below_conduction_band_eV": 0.6}]}, "structure": {"cell": {"a": 10.568, "b": 3.988, "c": 10.609, "beta": 90.64}, "sites": [["Hf", "2a", 0, 0, 0], ["Hf", "2a", 0.0063, 0, 0.3844], ["Hf", "2a", 0.055, 0, 0.6908], ["Hf", "2a", 0.6798, 0, 0.1912], ["Hf", "2a", 0.7188, 0, 0.4992], ["Hf", "2a", 0.7263, 0, 0.8844], ["O", "2a", 0.1095, 0, 0.1823], ["O", "2a", 0.5532, 0, 0.0202], ["O", "2a", 0.6149, 0, 0.6883], ["O", "2a", 0.8179, 0, 0.3276], ["O", "2a", 0.9054, 0, 0.8198], ["O", "2a", 0.9073, 0, 0.5551], ["N", "2a", 0.1588, 0, 0.8652], ["N", "2a", 0.1623, 0, 0.5205], ["N", "2a", 0.5637, 0, 0.3606], ["N", "2a", 0.8168, 0, 0.0552]], "relaxed_in": "r²SCAN", "starting_structure": "a calculated one from the Alexandria database"}, "ground_state": {"method": "r²SCAN", "program": "our DFT code", "energy_above_hull_meV_per_atom": 58, "magnetic_order": "none"}, "notes_on_the_results": {"notes": ["Charges from +3 to −1 were calculated, in a supercell of 80 atoms whose images lie 10.6 Å apart. There, at one mean-value k-point, away from Γ, VASP relaxed twelve defect structures with PBEsol, and then, with r²SCAN, the best at each charge that the defect held. A relaxation stops, often at its first step in the second functional, once it is predicted to gain under 4 meV more in the first or 8 meV in the second, and that gain is counted. One that runs out of steps may have up to 50 meV left. The size correction (after Kumagai and Oba) uses a static permittivity of 13 to 22 by axis. Of three sites it is on the one that is lowest at a charge of +3, by 0.45 and 0.59 eV in PBEsol. Its other charges were started only there, and on another site its levels may differ. Of the four sites that N has, only three were calculated.", "VASP then ran DD-RSH-CAM on five of the defect's structures and on the perfect cell, with the atoms held. Those are the states that were stable in r²SCAN or might become so, and the hybrid hasn't tested any other charge. The valence-band top is the perfect cell's highest level, moved by r²SCAN's step from its k-point to the true top, and the gap of 5.4 eV is DD-RSH-CAM's by our DFT code. These values leave out spin–orbit coupling, which narrows the ground state's gap by 0.02 eV. DD-RSH-CAM's share of exact exchange falls from 100% at short range to 20% at long range, which is the inverse of the crystal's electronic permittivity, and is half way between at 0.3 Å. Where a band edge is made of d levels whose shell isn't full, DD-RSH-CAM's gap can be far too wide: by 1 to 3 eV in the monoxides from MnO to NiO (Liu et al., 2020, J. Phys.: Condens. Matter 32, 015502). In our tests it is 0.7 eV too wide in TiO₂, whose shell is empty, and in LiCoO₂, whose cobalt has no moment, it is 6.5 eV where HSE06 gives 4.2.", "As the Fermi level rises through the gap, the defect's charge seems to go from +3 to +2, then +1, then 0, then −1. (+3/+2) lies 2.28 eV above the valence-band top and 3.08 eV below the conduction-band bottom. (+2/+1) lies 2.97 eV above the valence-band top and 2.40 eV below the conduction-band bottom. (+1/0) lies 4.51 eV above the valence-band top and 0.85 eV below the conduction-band bottom. (0/−1) lies 4.76 eV above the valence-band top and 0.60 eV below the conduction-band bottom.", "Counting from the valence-band top, the study from r²SCAN's energies, in HSE06's gap of 4.5 eV, has (+3/+2) at 1.63 eV; (+2/+1) at 2.39 eV; (+1/0) at 3.81 eV; (0/−1) at 4.16 eV. That puts (+3/+2) 2.91 eV, (+2/+1) 2.16 eV, (+1/0) 0.74 eV and (0/−1) 0.38 eV below HSE06's conduction-band bottom.", "At a charge of +3, its 3 nearest Hf (at first 2.03 to 2.06 Å away) move about 0.3 Å outwards. At a charge of +2, with one unpaired electron and 70% of the atoms' spin on three Hf, its 3 nearest Hf (at first 2.03 to 2.06 Å away) move about 0.2 Å outwards. At a charge of +1, its 3 nearest Hf (at first 2.03 to 2.06 Å away) move about 0.1 Å outwards. At a charge of 0, with one unpaired electron and 78% of the atoms' spin on three Hf, its 3 nearest Hf (at first 2.03 to 2.06 Å away) move about 0.05 Å inwards. At a charge of −1, its 3 nearest Hf (at first 2.03 to 2.06 Å away) move about 0.1 Å inwards.", "The study in r²SCAN has these doubts, which the hybrid hasn't tested. With the Fermi level at the valence-band top, O on N's site and a distant vacancy of O together cost 0.9 eV less, so there this vacancy may turn into such a pair. A separate search, for the crystal's doping limits, found this defect lower, with a formation energy at the valence-band top of 7.28 eV at a charge of −1, 11.52 eV at −2, 15.96 eV at −3 and 20.67 eV at −4, though perhaps on another site. So a stable charge or a level may be missing or wrong here.", "The remaining notes are on the crystal's structure and ground state.", "The crystal lies 58 meV per atom above another structure of this formula, one from our own calculations in space group Cmc2_1."]}, "run_times": {"this_property": ["Our DFT code, r²SCAN DFPT permittivity and Born charges with their ground state (16 atoms, 48 k-points, further k-points of its own for the field's response): 47 s on 16 vCPUs (Intel Xeon).", "Our DFT code, RPA@r²SCAN dielectric matrix at one q-point with its ground state (16 atoms, 3 k-points, 933 empty bands, 150 eV screening cutoff): 44 s on 16 vCPUs (Intel Xeon).", "Our DFT code, DD-RSH-CAM single point (16 atoms, 24 k-points): 2.1 min on 16 vCPUs (Intel Xeon).", "Our DFT code, DD-RSH-CAM's screened stand-in single point with band energies (16 atoms, 24 k-points, bands at 5 k-points): 2.2 min on 16 vCPUs (Intel Xeon).", "Our DFT code, r²SCAN single point (16 atoms, 48 k-points): 26 s on 4 vCPUs (Intel Xeon).", "Our DFT code, HSE06 single point with band energies (16 atoms, 24 k-points, bands at 5 k-points): 3.0 min on 16 vCPUs (Intel Xeon).", "Our DFT code, r²SCAN single point with band energies (16 atoms, 96 k-points, bands at 4 k-points): 47 s on 4 vCPUs (Intel Xeon).", "Our DFT code, r²SCAN DFPT Γ-point phonons, permittivity and Born charges with their ground state (16 atoms, 48 k-points, further k-points of its own for the field's response): 94 s on 16 vCPUs (Intel Xeon).", "pydefect, finite-size charge corrections, 18 runs: 2 to 4 s each on 4 vCPUs, summing to 41 s.", "Its runs, timed or not, include those on the perfect crystal, and the semilocal search for the defect's structures."]}}